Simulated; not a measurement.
{"formula": "Ba2SrMoO6", "space_group": "P2_1/c", "property": "relaxed structure and formation energy", "method": {"name": "r²SCAN", "program": "dft", "known_error": "On oxides and halides in our tests, it missed measured formation enthalpies by 0.07 eV per atom and volumes by 1% on average. Its competing phases and elements may have used any of our builds. Put on one zero, their energies agreed within 0.13 meV per atom in nine of ten, but about one magnetic run in fifty ended in another state."}, "notes": ["A learned potential took the relaxation's first steps, and DFT finished it. No distortion of lower symmetry was looked for, except any that an order of spins or orbitals brings, so the crystal may be unstable against one.", "The hull is built from a list of measured and predicted phases of these elements, in the same method. Most of those were relaxed by a learned potential and then loosely by DFT, which in a few left the potential's cell as it was.", "In our tests the cohesive energies of 22 transition metals missed by 0.4 eV per atom on average, and a compound carries its elements' errors in proportion.", "A label such as O1 counts that element's sites, in the structure's order.", "Through its 9 O, Ba shares faces with 1 Sr and 1 Mo, edges with 6 Ba, 3 Sr and 3 Mo, and corners with 6 Ba. Through its 6 O, Sr shares faces with 2 Ba, edges with 6 Ba, and corners with 6 Mo. Through its 6 O, Mo shares faces with 2 Ba, edges with 6 Ba, and corners with 6 Sr.", "The formation energy is relative to bcc Ba, fcc Sr (ferromagnetic in r²SCAN, unlike the real metal; the moments lower that metal by about 8 meV per Sr atom), bcc Mo and O₂ molecules.", "Our list of phases has no other structure of this formula, so none was compared.", "The gap in r²SCAN is typically 20 to 30% too narrow, by our tests."], "structure": {"cell": {"a": 6.102, "b": 6.048, "c": 10.448, "beta": 125.04}, "sites": [["Ba", "4e", 0.2572, 0.0186, 0.7512], ["Sr", "2a", 0, 0, 0], ["Mo", "2d", 0.5, 0, 0.5], ["O", "4e", 0.2116, 0.0118, 0.2812], ["O", "4e", 0.298, 0.7023, 0.0367], ["O", "4e", 0.343, 0.2446, 0.5393]], "relaxed_in": "r²SCAN", "before_relaxation": {"source": "a calculated one from the Alexandria database", "space_group": "P2_1/c", "cell": {"a": 6.164, "b": 6.141, "c": 10.572, "beta": 124.91}, "sites": [["Ba", "4e", 0.2585, 0.0226, 0.7511], ["Sr", "2a", 0, 0, 0], ["Mo", "2d", 0.5, 0, 0.5], ["O", "4e", 0.2094, 0.015, 0.2805], ["O", "4e", 0.295, 0.701, 0.0369], ["O", "4e", 0.3456, 0.2468, 0.5412]]}}, "values": {"formation_energy_eV_per_atom": -2.869, "energy_above_hull_meV_per_atom": 0, "cohesive_energy_eV_per_atom": 5.72, "band_gap_eV": 2.64, "gap_is_direct": false, "least_direct_gap_eV": 2.72, "density_g_per_cm3": 5.83, "volume_Å3_per_atom": 15.78, "magnetic_order": "none", "dimensions_of_bonding": 3, "is_polar": false, "nearest_neighbours_Å": {"Mo–O": 1.93, "Sr–O": 2.43, "Ba–O": 2.69}, "neighbours": {"Ba": "9 O at 2.69 to 3.25 Å [3 more O at 3.43 to 3.52 Å]", "Sr": "6 O (2 at 2.43 and 4 at 2.44 Å) [SrO₆ octahedron]", "Mo": "6 O at 1.93 Å [MoO₆ octahedron]", "O1": "1 Mo at 1.93 Å, 1 Sr at 2.44 Å and 3 Ba (1 at 2.69, 1 at 2.89 and 1 at 3.25 Å)", "O2": "1 Mo at 1.93 Å, 1 Sr at 2.43 Å and 3 Ba (1 at 2.74, 1 at 2.87 and 1 at 3.17 Å)", "O3": "1 Mo at 1.93 Å, 1 Sr at 2.44 Å and 3 Ba (1 at 2.71, 1 at 2.89 and 1 at 3.09 Å)"}, "shortest_distances_of_other_pairs_Å": {"Ba–Mo": 3.61, "Ba–Sr": 3.62}, "lowest_mixture_of_other_formulas": [{"formula": "Ba2MoO5", "space_group": "Pna2_1", "share_of_atoms": 0.8, "formation_energy_eV_per_atom": -2.823, "structure_is_by_analogy": true}, {"formula": "SrO", "space_group": "Fm-3m", "share_of_atoms": 0.2, "formation_energy_eV_per_atom": -2.976, "structure_is_from": "the Materials Project"}], "energy_above_that_mixture_meV_per_atom": -16}, "notes_on_the_results": {"notes": ["The relaxed crystal is itself among the listed phases, one from Alexandria.", "No moments survive from a start with parallel spins.", "The band gap is indirect, from the zone-boundary point k = (0.5, 0, 0) to Γ. The least direct gap lies at Γ. Here k is in the reciprocal axes of the conventional cell."]}, "run_times": {"relaxation_and_ground_state": ["The learned potential PET-MAD, first guess at the structure, which DFT may not use (20 atoms): 16 s on 4 vCPUs (AMD EPYC).", "r²SCAN single point (20 atoms, 36 k-points, spin-polarised): 7 s on 16 vCPUs (AMD EPYC).", "r²SCAN single point (20 atoms, 108 k-points): 15 s on 4 vCPUs (AMD EPYC 9R45).", "r²SCAN relaxation (20 atoms, 36 k-points, 4 steps): 13 s on 4 vCPUs (Intel Xeon 6975P-C).", "r²SCAN single point with band energies, 2 runs (20 atoms, 36 k-points): 10 s (bands at 61 k-points) and 16 s (bands at 96 k-points) on 16 vCPUs (AMD EPYC).", "r²SCAN single point with band energies (20 atoms, 36 k-points, bands at 15 k-points): 20 s on 4 vCPUs (Intel Xeon Platinum 8488C).", "Together these used 13 vCPU-minutes."]}}